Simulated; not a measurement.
{"formula": "Rh5Ir", "space_group": "P4/mmm", "property": "orbital make-up of the electronic states", "method": {"name": "r²SCAN, with Löwdin's projections of the states", "program": "our DFT code", "known_error": "In our tests on 61 crystals, our DFT code and VASP agreed within 0.05 eV on a centre and 1 point on a share nine times in ten, but another choice of orbitals often changes a share by 10 to 60% of itself, and typically moves a centre by 0.1 eV, or by 0.3 for an early metal's d and 0.7 for a metal's p."}, "notes": ["Our DFT code projects the states on free atoms' orbitals, made orthogonal by Löwdin's method, and our own script averages over energy, so counts and shares are approximate.", "A shell's centre is the mean energy of the middle 80% of its filled states, over all its element's atoms, and its marks are the means around their 10% and 90% points. Its count includes its share of the bonds, so a formally empty shell has one too.", "Energies are from the Fermi level, and states are counted down to −12 eV. A shell may have gaps between its marks, so its centre is a mean and needn't be a level. Weight in a distant band can pull a mark far out, and the centre too.", "Densities of states are of both spins, and are converged to about 5%, except beside narrow peaks and in dips. Those at the Fermi level are averaged over about 0.1 eV, so beside a steep edge they take in its tail.", "The rest of the states lies in shells that aren't named, such as most elements' outer s, or in no orbital, as between the atoms. Most metals' empty p shells aren't projected on, so their neighbours' counts and shares take in part of that weight.", "These states are calculated without spin–orbit coupling, which would split Ir 5d."], "structure": {"cell": {"a": 2.692, "c": 11.423}, "sites": [["Rh", "1a", 0, 0, 0], ["Rh", "2g", 0, 0, 0.3339], ["Rh", "2h", 0.5, 0.5, 0.1654], ["Ir", "1d", 0.5, 0.5, 0.5]], "relaxed_in": "r²SCAN", "starting_structure": "a calculated one from the Alexandria database"}, "values": {"filled_shells": {"Rh 4d": {"electrons_per_atom": 8.1, "centre_eV": -3.17, "lower_mark_eV": -5.6, "upper_mark_eV": -0.7}, "Ir 5d": {"electrons_per_atom": 7.8, "centre_eV": -3.84, "lower_mark_eV": -6.4, "upper_mark_eV": -0.9}}, "states_at_the_fermi_level_per_eV_per_atom": 1.18, "mean_states_per_eV_per_atom_in_ranges_from_the_fermi_level": {"−1.5 to 0 eV": 1.2, "−0.3 to 0 eV": 1.1, "0 to 0.3 eV": 1.3, "0 to 1.5 eV": 1.07}, "shares_at_the_fermi_level_percent": {"Rh 4d": 82, "Ir 5d": 14, "the rest": 4}, "states_at_the_fermi_level_per_eV_per_atom_of_its_element": {"Rh 4d": 1.16, "Ir 5d": 0.97}}, "ground_state": {"method": "r²SCAN", "program": "our DFT code", "energy_above_hull_meV_per_atom": 7, "magnetic_order": "none"}, "notes_on_the_results": {"notes": ["Within 1.5 eV of the Fermi level the density of states, per eV and atom and averaged over about 0.1 eV, is highest (1.83) at +0.50 eV. Within 1.5 eV of the Fermi level it is lowest (0.25) at the upper end of that range."]}, "run_times": {"this_property": ["Our DFT code, r²SCAN single point with density of states (6 atoms, 507 k-points, 3,456-point k-mesh for the density of states): 51 s on 4 vCPUs (Intel Xeon)."]}}